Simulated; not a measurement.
{"formula": "CsPaPo3", "space_group": "Pm-3m", "property": "refractive index and optical absorption", "method": {"name": "r²SCAN+rVV10 by independent particles, moved to HSE06's gap, without excitons, local fields, phonons or spin–orbit coupling", "program": "dft", "known_error": "In our test on PbTe, whose gap spin–orbit coupling nearly closes, this method falsely made it a solar cell of 28% efficiency."}, "notes": ["r²SCAN+rVV10 misplaces the f levels of Pa, so the transitions from or to them are unreliable.", "The onsets share the error of HSE06's gap. In our three tests on gaps that end in an empty f level, HSE06 without spin–orbit coupling lay 0 to 1.1 eV above the measured optical gap.", "The remaining notes are on the crystal's structure and ground state.", "Nearly all the compounds of Po from which the hull is built are copies of like elements' compounds, so a missing competing phase is likelier than usual.", "Few compounds of Pa have been made, so a missing competing phase is likelier than usual.", "Without spin–orbit coupling, the gap in r²SCAN+rVV10 of a compound of Pb, Bi or Po can be far wider than the real one, as it is in PbTe and Bi₂Te₃.", "With spin–orbit coupling a gap in r²SCAN+rVV10 is usually too narrow, so it needn't be nearer the real one than the gap without."], "caution": "Some of these results are doubtful; see the notes after them.", "structure": {"cell": {"a": 6.054}, "sites": [["Cs", "1a", 0, 0, 0], ["Pa", "1b", 0.5, 0.5, 0.5], ["Po", "3c", 0, 0.5, 0.5]], "relaxed_in": "r²SCAN+rVV10", "starting_structure": "a guess, made by putting other elements into another crystal's structure, with its cell estimated from like compounds, by learned potentials and a fit to DFT's volumes"}, "values": {"refractive_index_at_long_wavelengths": 4.07, "electronic_permittivity": 16.6, "refractive_index_at_589_nm": 3.03, "abbe_number": null, "onset_of_direct_absorption_at_1_per_μm_eV": 0.67, "onset_above_band_gap_eV": 0.05, "onset_of_direct_absorption_at_10_per_μm_eV": 0.69, "direct_absorption_at_589_nm_per_μm": 17, "efficiency_of_an_ideal_solar_cell_0.5_μm_thick_by_direct_absorption_percent": 19.5}, "ground_state": {"method": "r²SCAN+rVV10", "program": "dft", "energy_above_hull_meV_per_atom": 30, "magnetic_order": "none"}, "notes_on_the_results": {"notes": ["Spin–orbit coupling takes much of HSE06's gap, so this spectrum, which lacks it, may be far from the real one.", "Every transition is moved up by 0.28 eV, which makes the least direct gap 0.67 eV, as in HSE06. The band gap in HSE06 is 0.62 eV, and without phonons nothing is absorbed between the two.", "The transition across r²SCAN+rVV10's least direct gap, at R, is allowed: its Kane energy 2|p|²/m is 1.39 eV, as a mean over polarisations. Several states lie at each end, and the Kane energy is summed over those at one end.", "Up to 8 eV, the mean ε₂, smoothed by 0.1 eV, has 5 peaks, of which the lowest in energy and the most prominent are 21 at 0.8 eV, 7.8 at 2.5 eV, 11 at 3.6 eV and 7.1 at 5.2 eV.", "Light of 589 nm lies above the direct gap, so the index there is the real part of a complex one, which we haven't tested and which can change fast with the wavelength. The index doesn't rise from 656 nm to 486, where it is 2.75 and 2.59, so it has no Abbe number.", "Sunlight (AM1.5G) offers 61.6 mA/cm² above the band gap of 0.62 eV, of which a film 500 nm thick on a mirror, with no reflection at its front, absorbs 61.1 by direct transitions. With only the radiative loss of a perfect absorber with that gap, a film's efficiency would be 19.5%.", "Spin–orbit coupling, which is left out, leaves little or no band gap, and may move the onsets too. A solar cell's efficiency could be far from this one.", "The remaining notes are on the crystal's structure and ground state.", "Spin–orbit coupling takes the ground state's density of states at the Fermi level from 0.00 to 0.32 per eV per atom."]}, "run_times": {"this_property": ["HSE06 single point with band energies (5 atoms, 5×5×5 k-mesh, bands at 3 k-points): 3.0 min on 16 vCPUs (Intel Xeon).", "r²SCAN+rVV10 single point with independent-particle optics, 2 runs (5 atoms, 128 k-points): 27 s (1 k-point for the optics, 20 empty bands) and 3.9 min (49 empty bands, k·p interpolation between the k-points) on 4 vCPUs (Intel Xeon).", "Together these used 66 vCPU-minutes."]}}